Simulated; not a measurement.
{"formula": "YPd5Al2", "space_group": "I4/mmm", "property": "electron–phonon coupling and superconductivity", "method": {"name": "Harmonic phonons and their coupling to the electrons by linear response in r²SCAN, without spin–orbit coupling, and then the isotropic Eliashberg equations, with an assumed μ* of 0.13, the conventional value (arXiv:cond-mat/9604124), which we take at the phonons' root mean square energy", "program": "dft", "known_error": "In our tests on 39 superconductors it gave 0.3 to 5.5 times the measured transition temperature, and typically 1.3 times, on 20 its λ was typically 1.5 times the value inferred from experiment, and a few metals that hardly superconduct, or don't, got transitions of up to 12 K."}, "notes": ["The mesh of phonons stands for a supercell 11 Å wide. The electrons' smearing of 0.4 eV, with which the phonons were calculated, can hide a weak charge-density wave. For the sums over the Fermi surface, the phonons and their coupling were interpolated onto a much denser mesh.", "A transition temperature of zero means that none was found down to 0.1 K."], "caution": "Some of these results are doubtful; see the notes after them.", "structure": {"cell": {"a": 4.111, "c": 14.871}, "sites": [["Y", "2a", 0, 0, 0], ["Pd", "2b", 0, 0, 0.5], ["Pd", "8g", 0, 0.5, 0.1448], ["Al", "4e", 0, 0, 0.2533]], "relaxed_in": "r²SCAN", "starting_structure": "a calculated one from the Materials Project"}, "values": {"electron_phonon_coupling_lambda": 0.13, "lambda_by_the_element_that_moves": {"Y": 0.01, "Pd": 0.09, "Al": 0.03}, "three_lowest_branches_share_of_lambda_percent": 23, "most_strongly_coupled_share_of_the_zone_that_gives_half_of_lambda_percent": 45, "superconducting_temperature_K": 0.0, "superconducting_temperature_at_other_mu_star_K": {"0.10": 0, "0.16": 0}, "superconducting_temperature_anisotropic_K": 0.0, "sommerfeld_coefficient_with_phonon_enhancement_mJ_per_K2_per_mol_of_formula_units": 4.9, "states_of_both_spins_at_fermi_level_per_eV_per_atom": 0.23, "plasma_energy_eV": 4.1, "root_mean_square_fermi_speed_1e6_m_per_s": 0.66, "coupling_weighted_logarithmic_mean_phonon_energy_meV": 16, "coupling_weighted_root_mean_square_phonon_energy_meV": 22, "lambda_times_mean_square_phonon_energy_meV2": 62, "phonon_energy_below_which_half_of_lambda_lies_meV": 15, "highest_phonon_energy_meV": 45}, "ground_state": {"method": "r²SCAN", "program": "dft", "energy_above_hull_meV_per_atom": 0, "magnetic_order": "none"}, "notes_on_the_results": {"notes": ["With an eighth of the points on the mesh for the Fermi surface, λ comes out 2% higher. The full mesh's density of states is within 3% of the converged one. The phonons' own mesh wasn't refined. The phonons were calculated directly at none of the wavevectors that would double the primitive cell, so an instability there could be missed."]}, "run_times": {"this_property": ["r²SCAN single point, 2 runs (8 atoms): 6 s (64 k-points) and 14 s (800 k-points) on 4 vCPUs (AMD EPYC).", "r²SCAN relaxation (8 atoms, 400 k-points, 2 steps): 11 s on 4 vCPUs (AMD EPYC).", "r²SCAN DFPT electron–phonon coupling with its ground state, Boltzmann resistivity and Eliashberg equations (8 atoms, 243 k-points, 9-point q-mesh, 4,608-point fine k- and q-mesh): 25 min on 60 vCPUs (Intel Xeon).", "Together these used 25 vCPU-hours."]}}